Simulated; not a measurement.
{"title": "The residual resistivity of ZrSi2 (C49) with Si on sites of Zr, 5.9 for each 100 of all its sites, which is 18% of its Zr sites", "composition, at.%": {"Zr": 27.5, "Si": 72.5}, "the perfect crystal": "ZrSi2 (C49), Cmcm (63)", "series": ["The residual resistivity of ZrSi2 (C49) with Si on sites of Zr", "The residual resistivity of ZrSi2 (C49) with defects, about 6 for each 100 of all the crystal's sites", "The residual resistivity of silicides with Si on sites of the other element, about 6 for each 100 of all the crystal's sites"], "method": "The Kubo–Greenwood formula, summed by our own script on the levels and velocities of plane-wave PAW DFT in VASP 6.6.1, in r²SCAN, PBEsol and LDA, all on structures that PBEsol relaxed at 400 eV on 2×2×2 k-points. Each method has one self-consistent run on each cell, on 8 other inequivalent k-points, at 400 eV, with a Gaussian smearing of 0.1 eV and the PBE PAW datasets Si and Zr_sv. The runs have no spin, and no moments were tried. A periodic cell conducts perfectly by itself, so each one's conductivity, as a mean over directions, was summed with an added scattering rate η of 0.1 to 0.5 eV (a Lorentzian's half width), and fitted to 1/(ρ + aη) + cη. The result is the cells' mean ρ, and the extrapolation is our own. The atoms are at rest, so it leaves out phonons, as well as grain boundaries, surfaces, spin–orbit coupling and localisation beyond the cell.", "structures found by": "Three supercells of different shapes each had 68 Zr and 136 Si sites. In each, 12 random Zr atoms were replaced by Si. Each cell was shaken and relaxed on the learned potential PET-MAD, and PBEsol then relaxed its atoms and its cell. The disorder is frozen in, and wasn't annealed. We didn't calculate whether the crystal would hold so much, or would hold it in this form, so a real film may instead have other defects, clusters or a second phase.", "our tests": "We compared about 680 of our results with about 3 defects for each 100 sites, in PBEsol, with the dilute limit by another method and program, which they needn't match exactly. In hosts with ample carriers, about 530 defects with no spin gave a median of 0.99 times that limit, with four fifths between 0.78 and 1.22 times, and all between 0.3 and 2.5. Another 70 weak scatterers, whose limit is under 5 µΩ·cm, gave 0.8 to 2.3 times, and 34 that were run with spin 0.2 to 1.9. In semimetals and other hosts with few carriers, 46 gave 0.1 to 3.3 times. That leaves out the cases that we call unresolved and ten whose guests lay in another place, and no larger amount was compared. The functionals share these errors, so their spread is no bound on them.", "lab check": "This method narrowly passed its lab check on crystals. r²SCAN (or PBEsol, for three with moments) was off by a factor of 1.32 on average, where our limit for passing is 1.35, against the measured residual resistivities of 21 crystals with 2 to 26% of vacancies or solutes. It gave 0.6 to 1.3 times the measured value, but 3.5 times for one nitride whose perfect crystal is unstable. It put in the right order all ten pairs that differ only in amount, and whose measured values differ by over 20%. None had interstitials or exchanged atoms, and none was of NiAl, TiN, Ru, Mo, Rh or Ir.", "doubts": ["Some of these results are doubtful; see the notes after them."], "results": {"r²SCAN": {"the residual resistivity, in µΩ·cm": 142, "the same from each cell alone, µΩ·cm": [166, 131, 128], "the same from η of 0.2 to 0.6 eV, µΩ·cm": 150, "the same for the perfect crystal, which should give zero, µΩ·cm": 5.4, "states at the Fermi level, per eV and atom": 0.24, "the perfect crystal's states there": 0.2}, "PBEsol": {"the residual resistivity, in µΩ·cm": 137, "the same from each cell alone, µΩ·cm": [163, 124, 125], "the same from η of 0.2 to 0.6 eV, µΩ·cm": 145, "the same for the perfect crystal, which should give zero, µΩ·cm": 6.1, "states at the Fermi level, per eV and atom": 0.26, "the perfect crystal's states there": 0.23}, "LDA": {"the residual resistivity, in µΩ·cm": 138, "the same from each cell alone, µΩ·cm": [164, 124, 125], "the same from η of 0.2 to 0.6 eV, µΩ·cm": 145, "the same for the perfect crystal, which should give zero, µΩ·cm": 6.2, "states at the Fermi level, per eV and atom": 0.26, "the perfect crystal's states there": 0.23}}, "the methods' range, as % of their mean": 4, "the resistivity over the number of defects for each 100 of all the sites, µΩ·cm": {"r²SCAN": 24, "PBEsol": 23, "LDA": 23}, "each element's rough share of the states at the Fermi level within the atoms' spheres, in r²SCAN, %": {"Zr": 56, "Si": 44}, "the relaxed cells, in PBEsol": {"density, g/cm³": 4.62, "the perfect crystal's density, g/cm³": 5.0, "swelling over the perfect crystal with as many sites, % by volume (unsure by 0.5 points or more)": 0.2, "the largest principal strain of any cell against the perfect crystal, at equal volumes, % (unsure by up to 2 points)": 1.6, "rms move of the atoms from their sites, Å": 0.27, "shortest and typical distance from an atom of the first element to the nearest of the second, Å": {"Zr–Zr": [3.43, 3.55], "Zr–Si": [2.63, 2.68], "Si–Si": [2.26, 2.42]}}, "the first cell": {"vectors, Å": [[-0.028, -14.682, -0.007], [3.697, 0.0, -14.528], [14.7, 0.028, 3.61]], "atoms, Å": [["Si", 5.54, -14.12, -11.59], ["Si", 5.53, -0.68, -13.62], ["Si", 5.55, -11.05, -13.6], ["Si", 5.56, -3.68, -11.8], ["Si", 4.32, -12.67, -6.38], ["Si", 3.63, -6.55, -4.53], ["Si", 3.79, -8.14, -6.4], ["Si", 3.65, -3.59, -6.34], ["Si", 3.71, -10.89, -4.66], ["Si", 3.96, -12.79, -3.23], ["Si", 3.64, -6.58, -0.86], ["Si", 3.63, -8.11, -2.69], ["Si", 3.63, -3.71, -2.67], ["Si", 3.68, -11.15, -0.94], ["Si", 7.35, -6.63, -11.74], ["Si", 7.37, -8.17, -13.58], ["Si", 7.36, -3.7, -13.61], ["Si", 7.41, -10.98, -11.78], ["Si", 5.08, -9.2, -8.73], ["Si", 5.05, -13.64, -8.61], ["Si", 6.42, -1.04, -9.44], ["Si", 5.53, -11.18, -10.07], ["Si", 5.5, -3.67, -8.19], ["Si", 5.48, -14.13, -4.69], ["Si", 4.62, -0.76, -6.73], ["Si", 5.67, -10.61, -6.52], ["Si", 5.43, -3.73, -4.47], ["Si", 5.27, -13.69, -1.0], ["Si", 5.48, -0.68, -2.69], ["Si", 5.58, -10.93, -2.74], ["Si", 5.47, -3.68, -0.88], ["Si", 9.24, -13.98, -11.76], ["Si", 5.54, -0.69, 0.85], ["Si", 5.51, -11.03, 0.93], ["Si", 9.2, -3.67, -11.79], ["Si", 6.92, -1.42, -7.12], ["Si", 7.35, -6.52, -8.17], ["Si", 7.3, -8.2, -9.84], ["Si", 7.37, -3.62, -9.94], ["Si", 7.42, -10.91, -8.23], ["Si", 7.08, -1.92, -4.11], ["Si", 7.39, -6.58, -4.59], ["Si", 7.24, -8.16, -6.42], ["Si", 7.31, -3.64, -6.32], ["Si", 7.34, -10.97, -4.6], ["Si", 7.5, -6.44, -0.76], ["Si", 7.26, -7.92, -2.67], ["Si", 7.32, -3.81, -2.62], ["Si", 7.35, -11.01, -0.89], ["Si", 11.11, -6.63, -11.9], ["Si", 7.45, -8.22, 0.81], ["Si", 7.28, -3.63, 0.93], ["Si", 11.03, -11.04, -11.8], ["Si", 9.21, -13.92, -8.17], ["Si", 9.11, -0.9, -9.88], ["Si", 9.28, -10.99, -9.98], ["Si", 9.17, -3.56, -8.22], ["Si", 9.27, -9.2, -5.05], ["Si", 9.13, -13.88, -4.59], ["Si", 9.09, -0.81, -6.36], ["Si", 9.22, -11.14, -6.47], ["Si", 9.18, -3.58, -4.51], ["Si", 9.07, -9.06, -1.94], ["Si", 9.15, -13.92, -0.94], ["Si", 9.08, -0.8, -2.83], ["Si", 9.17, -11.16, -2.86], ["Si", 9.22, -3.68, -0.89], ["Si", 9.17, -5.28, 1.17], ["Si", 12.88, -13.88, -11.8], ["Si", 9.18, -0.77, 0.91], ["Si", 9.18, -11.08, 0.93], ["Si", 12.9, -3.52, -11.71], ["Si", 11.28, -6.36, -8.09], ["Si", 11.05, -7.99, -9.94], ["Si", 11.04, -3.68, -9.98], ["Si", 11.09, -11.0, -8.18], ["Si", 11.06, -6.52, -4.59], ["Si", 11.07, -8.01, -6.36], ["Si", 11.0, -3.6, -6.34], ["Si", 11.06, -11.0, -4.59], ["Si", 10.95, -6.68, -0.72], ["Si", 11.02, -8.04, -2.76], ["Si", 11.03, -3.64, -2.71], ["Si", 11.06, -11.01, -0.87], ["Si", 10.79, -6.98, 2.04], ["Si", 10.05, -8.8, 0.17], ["Si", 11.07, -3.62, 0.91], ["Si", 14.74, -11.03, -11.78], ["Si", 12.92, -13.87, -8.15], ["Si", 12.91, -0.78, -9.97], ["Si", 12.91, -11.05, -9.98], ["Si", 12.88, -3.74, -8.16], ["Si", 12.82, -5.35, -5.93], ["Si", 12.89, -13.86, -4.52], ["Si", 12.9, -0.76, -6.34], ["Si", 12.91, -11.03, -6.35], ["Si", 12.87, -3.5, -4.42], ["Si", 12.86, -13.87, -0.9], ["Si", 12.87, -0.76, -2.7], ["Si", 12.88, -10.99, -2.71], ["Si", 12.89, -3.62, -0.9], ["Si", 12.89, -13.9, 2.74], ["Si", 12.89, -0.79, 0.91], ["Si", 12.86, -11.0, 0.93], ["Si", 12.9, -3.59, 2.74], ["Si", 14.59, -6.48, -8.09], ["Si", 14.75, -7.98, -10.05], ["Si", 14.77, -3.65, -9.99], ["Si", 14.72, -11.03, -8.17], ["Si", 14.62, -6.55, -4.58], ["Si", 14.69, -8.11, -6.35], ["Si", 14.73, -3.66, -6.3], ["Si", 14.7, -10.99, -4.52], ["Si", 14.7, -6.56, -0.91], ["Si", 14.72, -8.13, -2.74], ["Si", 14.72, -3.65, -2.69], ["Si", 14.68, -10.98, -0.9], ["Si", 14.64, -6.59, 2.8], ["Si", 14.69, -8.11, 0.93], ["Si", 14.72, -3.64, 0.91], ["Si", 14.69, -11.01, 2.74], ["Si", 15.89, -5.79, -10.78], ["Si", 16.56, -14.0, -8.11], ["Si", 16.6, -0.82, -9.96], ["Si", 16.54, -11.03, -10.01], ["Si", 16.58, -3.63, -8.14], ["Si", 2.15, -13.67, -8.04], ["Si", 16.69, -0.71, -6.13], ["Si", 16.53, -11.03, -6.37], ["Si", 16.59, -3.56, -4.51], ["Si", 2.01, -13.83, -4.52], ["Si", 1.97, -0.71, -6.38], ["Si", 1.81, -11.06, -6.34], ["Si", 1.83, -3.7, -4.5], ["Si", 2.0, -13.73, -0.98], ["Si", 1.85, -0.67, -2.68], ["Si", 1.84, -11.08, -2.71], ["Si", 1.83, -3.69, -0.86], ["Si", 17.46, -5.93, -8.96], ["Si", 3.69, -8.07, -13.48], ["Si", 3.71, -3.69, -13.55], ["Si", 3.71, -10.93, -11.9], ["Si", 3.65, -12.92, -10.56], ["Si", 4.15, -1.62, -8.93], ["Si", 3.69, -6.57, -8.17], ["Si", 3.66, -7.81, -10.21], ["Si", 3.68, -3.75, -9.99], ["Si", 3.62, -11.16, -8.21], ["Zr", 5.5, -5.84, -13.57], ["Zr", 5.56, -8.91, -11.74], ["Zr", 3.63, -1.59, -4.44], ["Zr", 3.66, -1.54, -0.88], ["Zr", 7.34, -13.16, -13.5], ["Zr", 7.41, -1.54, -11.85], ["Zr", 5.52, -5.77, -9.99], ["Zr", 5.49, -5.73, -6.34], ["Zr", 5.49, -8.8, -4.5], ["Zr", 5.47, -5.82, -2.68], ["Zr", 5.46, -8.91, -0.88], ["Zr", 5.47, -5.81, 0.93], ["Zr", 9.23, -8.86, -11.77], ["Zr", 7.44, -13.09, -9.98], ["Zr", 7.28, -13.06, -6.44], ["Zr", 7.29, -13.12, -2.74], ["Zr", 7.35, -1.58, -0.94], ["Zr", 7.31, -13.17, 0.89], ["Zr", 11.04, -1.51, -11.79], ["Zr", 9.25, -5.8, -9.98], ["Zr", 9.25, -8.86, -8.12], ["Zr", 9.2, -5.68, -6.4], ["Zr", 9.23, -5.76, -2.72], ["Zr", 12.87, -8.95, -11.75], ["Zr", 11.07, -13.15, -9.96], ["Zr", 11.08, -1.53, -8.17], ["Zr", 11.07, -13.15, -6.36], ["Zr", 11.03, -1.47, -4.55], ["Zr", 11.02, -13.13, -2.74], ["Zr", 11.01, -1.51, -0.91], ["Zr", 11.02, -13.15, 0.92], ["Zr", 14.75, -1.5, -11.8], ["Zr", 12.96, -5.78, -10.13], ["Zr", 12.9, -8.87, -8.2], ["Zr", 12.88, -8.89, -4.51], ["Zr", 12.84, -5.77, -2.7], ["Zr", 12.86, -8.86, -0.88], ["Zr", 12.9, -5.75, 0.94], ["Zr", 12.87, -8.89, 2.73], ["Zr", 14.75, -13.17, -9.97], ["Zr", 14.74, -1.55, -8.13], ["Zr", 14.74, -13.16, -6.29], ["Zr", 14.7, -1.5, -4.5], ["Zr", 14.72, -13.13, -2.7], ["Zr", 14.73, -1.49, -0.9], ["Zr", 14.69, -13.13, 0.92], ["Zr", 14.72, -1.52, 2.74], ["Zr", 16.51, -8.91, -8.17], ["Zr", 16.53, -5.77, -6.34], ["Zr", 16.61, -8.89, -4.58], ["Zr", 1.81, -5.81, -6.36], ["Zr", 1.84, -8.89, -4.52], ["Zr", 1.8, -5.84, -2.67], ["Zr", 1.83, -8.93, -0.85], ["Zr", 3.71, -13.18, -13.55], ["Zr", 3.74, -1.58, -11.75]]}, "notes_on_the_results": {"doubts": ["In the relaxation up to 16 of a cell's atoms on sites moved by over 0.6 Å, so many of its defects may have changed their form, and the name says only how they began.", "A relaxation stopped early, with forces of up to 0.24 eV/Å and pressures of up to 0.1 GPa."]}, "run_times": ["relaxations with the learned potential PET-MAD, and not DFT, 4 runs (204 atoms): 17 to 71 s each on 4 vCPUs (Intel Xeon).", "PBEsol relaxation, in VASP, 11 runs (204 atoms): 2,466 to 6,806 s each on 32 vCPUs (AMD EPYC).", "r²SCAN single point with optical matrix elements, in VASP, 6 runs (204 atoms): 1,566 to 2,834 s each on 32 vCPUs (AMD EPYC, Intel Xeon).", "PBEsol single point with optical matrix elements, in VASP, 6 runs (204 atoms): 1,010 to 2,815 s each on 32 vCPUs (AMD EPYC).", "LDA single point with optical matrix elements, in VASP, 6 runs (204 atoms): 1,492 to 2,145 s each on 32 vCPUs (AMD EPYC, Intel Xeon)."]}